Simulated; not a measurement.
{"material": "perovskite BaTiO₃ with 1 Ca for Ti and 1 O vacancy in 8 formula units, in the lowest arrangement found, stress-free", "wanted": "its permittivity, soft modes and gap, as a capacitor's dielectric", "series": ["perovskite ATiO₃ with 1 Ca for Ti and 1 O vacancy in 8 formula units, in the lowest arrangement found, stress-free: A changes", "perovskite BaTiO₃ with 1 M for Ti and 1 O vacancy in 8 formula units, in the lowest arrangement found, stress-free: M changes", "perovskite BaMO₃ with 1 Ca for M and 1 O vacancy in 8 formula units, in the lowest arrangement found, stress-free: M changes"], "method": "Plane-wave PAW DFT in VASP 6.6.1 (a patched build, r10), at 0 K and without spin, in a neutral periodic cell, Ba₈Ti₇CaO₂₃. It has a cutoff of 600 eV, mostly the GW potentials, a correction for Pulay stress, and 8 k-points, moved a quarter of a step off Γ. The learned potential PET-MAD relaxed all 3 distinct arrangements of the added and missing atoms. It then searched for distortions from 40 shaken starts, and PBEsol relaxed its lowest 3 minima and went on from the lowest. Each functional relaxed the atoms and the lattice itself, and went on downhill wherever a vibration at Γ was unstable, alone or with a strain, whose stiffness was taken from the learned potential. So only distortions with this cell's period were tried. PBEsol then relaxed the cell again from forms in which some or all of its oppositely polarised chains of octahedra were made parallel, and from the lowest minimum of a further search, three times as long as the first and from another seed. The other functionals relaxed PBEsol's lowest too, and each kept its own lowest. Force constants are by central differences: along all 114 directions in PBEsol, and along the soft and polar ones (21 in r²SCAN+rVV10 and 21 in the LDA) in the others, with PBEsol's between the rest. Optical permittivities and Born charges are by perturbation theory, which VASP doesn't have for meta-GGAs. So each permittivity that is labelled r²SCAN+rVV10 has that functional's structure and forces, but PBEsol's optical part and Born charges on that structure. For fields of 1 MV/cm, the atoms are relaxed at fixed strain under the field's forces on their zero-field Born charges, with the symmetry that the field leaves. Gaps are on a finer mesh through Γ. A hybrid's is for the r²SCAN+rVV10 structure, as PBEsol's gap there plus the hybrid's change from it on a coarse mesh. The dielectric-dependent hybrid is PBE0 with its share of exact exchange set to 1 over PBEsol's mean optical permittivity there.", "definitions": "Permittivities are relative and at fixed strain, for one domain with classical ions at 0 K, and have no part from moving walls, hopping defects or carriers. a, b and c are the conventional axes of the ideal perovskite structure, as this cell deforms them. Where it shears them, values along a, b and c are along the three perpendicular directions that lie nearest to them. A mean is a third of the trace. A numerical range is for every force constant being 0.1 eV/Å² stiffer or softer, and a permittivity is given as over a value where a direction that carries a dipole is too flat to resolve. The permittivity between two fields is the change in electric displacement over the change in field, each applied to the relaxed cell. An axis's soft mode is the lowest transverse vibration that gives at least a tenth of the ions' permittivity along it, or else the one that gives most. Where several give about a tenth, a slight change in the forces can change which that is. A negative frequency is an imaginary one. A polar distortion is one that allows a polarisation which the ions on their ideal sites wouldn't, and may be only a dopant's off-centring. Shifts are from the nearest ideal sites, less the anions' mean shift. Their polarisation has no part from the electrons, and includes that of the atoms that move around a dopant or vacancy, which isn't ferroelectricity. Space groups hold within 0.012 Å, and coordinations are Hoppe's effective ones. A cell's framework is the bonds of the cations on Ti's sites, up to 1.3 times each one's mean length. The cell counts as its phase while it keeps most of the ideal framework's bonds, gains few others, and keeps roughly its shape, so it may be tilted, distorted, or rebuilt around a dopant.", "known_errors": ["Against measurements, where the first method is judged by marks that were set beforehand. In these checks alone, a cell with any polar distortion counts as having a 1/ε of 0, since none of the measured crystals is ferroelectric.", "1/ε of titanates and KTaO₃ at room temperature, in r²SCAN+rVV10, PBEsol and the LDA: 5 values are off by a mean 46%, 61% and 32%, or with signs −43%, −61% and −12% (mark 20%). That misses. Scored again afterwards, with each polar cell's own permittivity: 5 values are off by a mean 36%, 42% and 32%, or with signs −33%, −41% and −12%.", "1/ε of rutile, titanates and BaZrO₃ under 50 K, in r²SCAN+rVV10, PBEsol and the LDA: 6 values are off by a mean 32%, 49% and 31%, or with signs −27%, −49% and −2.7% (mark 20%). That misses.", "1/ε between undoped oxides or their axes, in r²SCAN+rVV10, PBEsol and the LDA: 20 changes are off by 23%, 24% and 26% of their mean size (mark 50%); the sign is right in 20, 20 and 20 of 20 (mark 80%). That passes. Scored again afterwards, with each polar cell's own permittivity: 20 changes are off by 24%, 26% and 26% of their mean size; the sign is right in 20, 19 and 20 of 20.", "1/ε with doping or alloying, in rutile, perovskites and MgO, where Al in rutile has only a sign, in r²SCAN+rVV10, PBEsol and the LDA: 7 changes are off by 132%, 122% and 136% of their mean size (mark 50%); the sign is right in 8, 5 and 7 of 10 (mark 80%). That misses. Scored again afterwards, with each polar cell's own permittivity: 7 changes are off by 62%, 72% and 63% of their mean size; the sign is right in 8, 6 and 7 of 10.", "Whether a crystal, alloy or strained film is ferroelectric when cold, in r²SCAN+rVV10, PBEsol and the LDA: it's right in 17, 15 and 17 of 19 (mark 80%). That passes.", "SrTiO₃'s permittivity between ±1 MV/cm at room temperature, from a fit that is probably extrapolated, and which of two directions in rutile a field lowers more, in r²SCAN+rVV10, PBEsol and the LDA: 1 value is off by 39%, 54% and 17%, or with signs 39%, 54% and 17% (mark 30%); the sign is right in 1, 1 and 1 of 1 (mark 100%). That misses.", "Undoped oxides' soft modes at room temperature, in r²SCAN+rVV10, PBEsol and the LDA: 11 values are off by a mean 17%, 27% and 15%, or with signs −14%, −27% and −9% (mark 15%). That misses.", "Undoped oxides' lattice constants at room temperature, in r²SCAN+rVV10, PBEsol and the LDA: 12 values are off by a mean 0.2%, 0.3% and 1.2%, or with signs −0.2%, −0.3% and −1.2% (mark 0.5%). That passes.", "Undoped oxides' optical permittivity, which for the first method is PBEsol's on its structure, in r²SCAN+rVV10, PBEsol and the LDA: 7 values are off by a mean 15%, 16% and 15%, or with signs 15%, 16% and 15% (mark 10%). That misses.", "Undoped oxides' gaps, mostly optical ones, in HSE06, the dielectric-dependent hybrid, r²SCAN+rVV10, PBEsol and the LDA: 18 values are off by a mean 8%, 6%, 29%, 42% and 40%, or with signs −2.6%, 3.0%, −29%, −42% and −40% (mark 10%); 11 changes are off by 38%, 20%, 38%, 48% and 43% of their mean size (mark 50%); the sign is right in 10, 11, 10, 9 and 10 of 11 (mark 80%). That passes.", "A ferroelectric cell's permittivity is that of one frozen domain. So a dopant or strain that makes it more polar can lower it here, and yet raise it at room temperature, by bringing the Curie point nearer. No such permittivity has a check against measurements.", "A finer k-mesh moved a soft mode's force constant by up to 0.1 eV/Å² in rutile, anatase and SrTiO₃, which is about 3% of a permittivity of 100, and 30% of one of 1,000. Equivalent axes can differ by as much. Four cases were repeated whole on finer meshes, which moved their gaps by under 1%.", "In the first 63 repeats in Quantum ESPRESSO, with other potentials, PBEsol's 1/ε differed by a median 3%. Soft crystals differed more: KTaO₃'s permittivity was about 330 here and 2,500 there, and BaO's 109 and 75.", "A doped cell is one arrangement, and not an average over them. So the arrangement, and the cell's shape, can decide the sign of a change, and of a trend with the share.", "The learned potential slightly favours polar forms. Of the first 135 cells that were searched again from another seed, two ended lower, by 1 and 4 meV per formula unit. "], "doubts": ["Some of these results are doubtful; see the notes after them."], "static_permittivity_along_a_b_c": {"r²SCAN+rVV10": [22.6, 185, 20.5], "PBEsol": [25.4, 216, 22.5], "LDA": [26.4, 173, 25.2]}, "mean_static_permittivity": {"r²SCAN+rVV10": 76.0, "PBEsol": 88.0, "LDA": 75.0}, "principal_static_permittivities": {"r²SCAN+rVV10": [19.3, 23.7, 185], "PBEsol": [21.2, 26.5, 216], "LDA": [23.4, 28.2, 173]}, "optical_permittivity_along_a_b_c": {"PBEsol on the r²SCAN+rVV10 structure": [5.03, 5.48, 5.03], "PBEsol": [5.06, 5.51, 5.07], "LDA": [5.18, 5.65, 5.27]}, "along b (the most polarisable axis in PBEsol)": {"static_permittivity's_numerical_range": {"r²SCAN+rVV10": [163, 216], "PBEsol": [183, 281], "LDA": [155, 198]}, "permittivity_between_fields_of_±1_MV_per_cm": {"r²SCAN+rVV10": 114, "PBEsol": 114, "LDA": 107}, "polarisation_gained_in_each_field_uC_per_cm2": {"r²SCAN+rVV10": [11.3, 8.78], "PBEsol": [10.95, 9.13], "LDA": [9.38, 9.38]}, "energy_stored_in_each_field_J_per_cm3": {"r²SCAN+rVV10": [3.69, 3.44], "PBEsol": [3.8, 3.6], "LDA": [3.86, 3.86]}}, "soft_mode_along_a_b_c_per_cm": {"r²SCAN+rVV10": [154, 68, 164], "PBEsol": [119, 34, 144], "LDA": [153, 68, 155]}, "its_share_of_the_ions'_permittivity": {"r²SCAN+rVV10": [0.24, 0.52, 0.14], "PBEsol": [0.1, 0.14, 0.18], "LDA": [0.21, 0.29, 0.12]}, "the_cell's_lowest_and_highest_optical_vibration_per_cm": {"PBEsol": [34, 826]}, "gap_eV": {"r²SCAN+rVV10": 2.77, "PBEsol": 2.37, "LDA": 2.23, "HSE06": 3.93, "dielectric-dependent hybrid": 4.15}, "dielectric-dependent_hybrid's_share_of_exact_exchange": 0.193, "space_group": {"r²SCAN+rVV10": "P1, with a polar distortion", "PBEsol": "P1, with a polar distortion", "LDA": "Pm, with a polar distortion"}, "a_b_c_A": {"r²SCAN+rVV10": [4.119, 3.951, 4.15], "PBEsol": [4.104, 3.935, 4.135], "LDA": [4.061, 3.911, 4.06]}, "angles_deg": {"r²SCAN+rVV10": [90.0, 90.0, 90.0], "PBEsol": [90.0, 90.0, 90.0], "LDA": [90.0, 90.0, 90.0]}, "volume_per_formula_unit_A3": {"r²SCAN+rVV10": 67.54, "PBEsol": 66.79, "LDA": 64.5}, "mean_polar_shift_of_Ti_along_a_b_c_A": {"r²SCAN+rVV10": [-0.067, -0.008, 0.181], "PBEsol": [-0.065, -0.006, 0.18], "LDA": [-0.056, 0.0, 0.146]}, "polarisation_of_the_ions'_shifts_by_formal_charges_uC_per_cm2": {"r²SCAN+rVV10": 21.4, "PBEsol": 21.6, "LDA": 18.1}, "mean_angle_at_the_anions_that_join_octahedra_deg": {"r²SCAN+rVV10": 169.0, "PBEsol": 168.7, "LDA": 169.8}, "what_explains_them_in_r²SCAN+rVV10": {"by_element": {"Ba": {"mean_bond_A": 2.851, "shortest_bond_A": 2.643, "coordination": 10.8, "largest_shift_A": 0.22, "mean_PBEsol_born_charge_along_a_b_c_e": [2.88, 2.72, 2.75]}, "Ti": {"mean_bond_A": 1.904, "shortest_bond_A": 1.797, "coordination": 4.5, "largest_shift_A": 0.34, "mean_PBEsol_born_charge_along_a_b_c_e": [4.84, 6.11, 5.05]}, "Ca": {"mean_bond_A": 2.287, "shortest_bond_A": 2.242, "coordination": 5.9, "largest_shift_A": 0.08, "mean_PBEsol_born_charge_along_a_b_c_e": [3.23, 2.73, 3.23]}, "O": {"largest_shift_A": 0.59, "mean_PBEsol_born_charge_along_a_b_c_e": [-2.61, -2.92, -2.63]}}, "framework's_bonds": {"ideal": 46, "lost": 1, "new": 0}, "cations_on_the_sites_beside_each_anion_vacancy": ["Ti Ti"], "valence_edge": {"over_the_mean_potential_at_the_oxygen_cores_eV": 122.18, "elements'_shares": {"O": 0.98}}, "conduction_edge": {"over_the_mean_potential_at_the_oxygen_cores_eV": 124.95, "elements'_shares": {"Ti": 0.89, "O": 0.09}}}, "changes": {"from": "perovskite BaTiO₃, stress-free", "1000 over the mean static permittivity": {"r²SCAN+rVV10": -7.3, "PBEsol": -6.5, "LDA": 2.1, "methods_agree_on_the_sign": "no"}, "the permittivity between fields of ±1 MV/cm along the most polarisable axis": {"r²SCAN+rVV10": 60.6, "PBEsol": 47.6, "LDA": -152.0, "methods_agree_on_the_sign": "no"}, "the gap, in eV": {"r²SCAN+rVV10": 0.02, "PBEsol": 0.05, "LDA": 0.1, "HSE06": 0.06, "dielectric-dependent hybrid": 0.27, "methods_agree_on_the_sign": "too close to tell"}}, "r²SCAN+rVV10_structure": {"cell_A": [[8.237, 0.001, -0.001], [0.001, 7.902, -0.003], [-0.001, -0.003, 8.301]], "fractional_positions": {"Ba": "0.9987 0.9950 0.0080; 0.9967 0.9931 0.4975; 0.0004 0.5043 0.0097; 0.9976 0.5072 0.4967; 0.5025 0.9906 0.0183; 0.4956 0.9923 0.4967; 0.5020 0.5080 0.0195; 0.4951 0.5074 0.4961", "Ti": "0.2364 0.2502 0.2652; 0.2740 0.2499 0.7787; 0.2355 0.7512 0.2493; 0.7440 0.2500 0.2704; 0.7231 0.2490 0.7629; 0.7441 0.7498 0.2635; 0.7528 0.7449 0.7674", "Ca": "0.2457 0.7499 0.7505", "O": "0.2591 0.2497 0.9987; 0.0097 0.2498 0.2490; 0.2574 0.0027 0.2463; 0.2608 0.2498 0.4822; 0.1940 0.0413 0.7446; 0.2598 0.7492 0.0214; 0.0065 0.7502 0.2469; 0.2572 0.4961 0.2465; 0.2575 0.7495 0.4760; 0.9738 0.7517 0.7400; 0.1931 0.4584 0.7449; 0.7630 0.2513 0.9782; 0.5221 0.2500 0.2472; 0.7577 0.0020 0.2436; 0.7568 0.2511 0.4931; 0.5000 0.2502 0.7528; 0.7607 0.0161 0.7410; 0.7531 0.7492 0.9912; 0.5192 0.7499 0.2488; 0.7578 0.4982 0.2437; 0.7534 0.7498 0.4811; 0.5233 0.7524 0.7415; 0.7597 0.4884 0.7412"}}, "notes_on_the_results": {"doubts": ["In PBEsol a vibration that carries a dipole is so soft that the static permittivity along b (the most polarisable axis in PBEsol) is uncertain by more than 20%.", "The functionals end in different space groups, which adds to their differences.", "In r²SCAN+rVV10, PBEsol and the LDA the cell is polar, so its permittivity may be a frozen ferroelectric's, and far from that at room temperature."]}, "run_times": ["a search with the learned potential PET-MAD, 2 runs (39 atoms): 269 to 722 s each on 16 vCPUs (AMD EPYC).", "PBEsol relaxation in VASP, 16 runs (39 atoms): 654 to 1,612 s each on 32 vCPUs (AMD EPYC, Intel Xeon).", "PBEsol forces on displaced atoms in VASP, 26 runs (39 atoms): 1,332 to 2,899 s each on 32 vCPUs (AMD EPYC, Intel Xeon).", "r²SCAN+rVV10 relaxation in VASP, 2 runs (39 atoms): 1,720 to 2,150 s each on 32 vCPUs (AMD EPYC).", "PBEsol permittivity and Born charges by perturbation theory in VASP, 4 runs (39 atoms): 1,715 to 3,619 s each on 32 vCPUs (AMD EPYC, Intel Xeon).", "r²SCAN+rVV10 forces on displaced atoms in VASP, 17 runs (39 atoms): 1,004 to 2,202 s each on 32 vCPUs (AMD EPYC, Intel Xeon).", "r²SCAN+rVV10 relaxation under constant forces in VASP, 12 runs (39 atoms): 1,176 to 2,670 s each on 32 vCPUs (AMD EPYC, Intel Xeon).", "PBEsol relaxation under constant forces in VASP, 5 runs (39 atoms): 376 to 1,264 s each on 32 vCPUs (AMD EPYC).", "LDA relaxation in VASP, 2 runs (39 atoms): 983 to 993 s each on 32 vCPUs (AMD EPYC).", "LDA forces on displaced atoms in VASP, 6 runs (39 atoms): 611 to 1,781 s each on 32 vCPUs (AMD EPYC, Intel Xeon).", "LDA permittivity and Born charges by perturbation theory in VASP, 2 runs (39 atoms): 2,138 to 2,245 s each on 32 vCPUs (AMD EPYC).", "LDA relaxation under constant forces in VASP, 2 runs (39 atoms): 763 to 987 s each on 32 vCPUs (AMD EPYC, Intel Xeon).", "r²SCAN+rVV10 levels on a fine mesh in VASP (39 atoms): 713 s on 32 vCPUs (Intel Xeon).", "PBEsol levels on a fine mesh in VASP, 2 runs (39 atoms): 661 to 702 s each on 32 vCPUs (AMD EPYC).", "LDA levels on a fine mesh in VASP (39 atoms): 511 s on 32 vCPUs (AMD EPYC).", "HSE06 single point in VASP (39 atoms): 998 s on 32 vCPUs (AMD EPYC).", "dielectric-dependent hybrid single point in VASP (39 atoms): 745 s on 32 vCPUs (Intel Xeon)."]}